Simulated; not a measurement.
{"formula": "ZrVRu2", "space_group": "Fm-3m", "property": "plasma frequency and Fermi velocity", "method": {"name": "r²SCAN", "program": "The DFT code and BoltzTraP2 26.3.1", "known_error": "In our tests on 28 metals, its plasma frequencies missed the measured ones by 13% in the median and were mostly too high, most of all in the magnets Fe and FeSn, at 1.7 and 2.6 times the measured."}, "notes": ["BoltzTraP2 interpolated the bands from 528 irreducible k-points. The sums over the Fermi surface are at 300 K, without spin–orbit coupling, averaged over magnetic domains. The plasma frequency is Drude's, unscreened. All electrons are taken to have one mean free path λ, which isn't calculated. Correlations that make electrons heavier are left out.", "These are the figures of the magnetic order that is given, and can change much with that order.", "The remaining notes are on the crystal's structure and ground state.", "r²SCAN can give a metal moments that are too large, or that the real one lacks, and can choose the wrong order."], "caution": "The crystal's structure or ground state is in some doubt; see the notes after the results.", "structure": {"cell": {"a": 6.273}, "sites": [["Zr", "4a", 0, 0, 0], ["V", "4b", 0.5, 0.5, 0.5], ["Ru", "8c", 0.25, 0.25, 0.25]], "relaxed_in": "r²SCAN", "starting_structure": "a calculated one from the Alexandria database"}, "values": {"plasma_frequency_eV": 3.5, "rms_fermi_velocity_1e5_m_per_s": 3.75, "resistivity_times_mean_free_path_1e-16_ohm_m2": 17.7}, "ground_state": {"method": "r²SCAN", "program": "dft", "energy_above_hull_meV_per_atom": 111, "magnetic_order": "antiferromagnetic"}, "notes_on_the_results": {"notes": ["On their own k-mesh, these sums have 0.51 states per eV and atom at the Fermi level.", "The remaining notes are on the crystal's structure and ground state.", "In its magnetic order, a distortion strains the crystal by up to 0.9%, which is averaged out in the structure that is given."]}, "run_times": {"this_property": ["r²SCAN single point with band energies, 8 runs (16 atoms, 864 k-points, spin-polarised): from 42 s (bands at 89 k-points) to 2.5 min (bands at 320 k-points) on 16 vCPUs (Intel Xeon), summing to 13 min.", "BoltzTraP2, band interpolation and Boltzmann transport, 4 runs (16 atoms): from 6 s (22 bands, 38 irreducible k-points) to 12 s (24 bands, 528 irreducible k-points) on 4 vCPUs (AMD EPYC), summing to 35 s.", "Together these used 3.6 vCPU-hours."]}}